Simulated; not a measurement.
{"formula": "Fe2Rh4Ir3", "space_group": "C2/m", "property": "magnetocrystalline anisotropy and orbital moments", "method": {"name": "r²SCAN with spin–orbit coupling, in the projected form, by second variation, summed by tetrahedra", "program": "dft", "known_error": "On 20 ferromagnetic metals in our tests, given their measured structures and orders, it had the measured easy direction for 16 and the anisotropy constant within a factor of two for 10, but another order can reverse its sign. r²SCAN has no unique form for spins that can tilt. On 60 random magnets with small cells, in the DFT code but with smearing, older PAW data and coarser k-meshes, the spin–orbit part in its multicollinear form, which we trust less, differed from the projected form's by a median of 21%, and had the other sign for 6. In the projected form, second variation came within 10% of self-consistent runs for 56 of the 58 of those that had both."}, "notes": ["In the calculated order, spins are opposed in all of the Fe–Fe pairs at 3.76 Å and in none at 3.79 Å. The real crystal's pattern can be another.", "With so heavy an element, second variation can be a third off a self-consistent result.", "The anisotropy is for 0 K, and includes the dipolar energy. We haven't tested the orbital moments against measurements.", "An element's sites are numbered as they come in the structure.", "The remaining notes are on the crystal's structure and ground state.", "r²SCAN puts the magnetic metals Cr, Fe and Co too low in energy beside many of their compounds, so one that has been made can seem unstable, most of all where that element is among its competing phases.", "r²SCAN can give a metal moments that are too large, or that the real one lacks, and can choose the wrong order."], "values": {"anisotropy_constant_MJ_per_m3": 1.83, "anisotropy_energy_meV_per_magnetic_atom": 0.7, "easy_axis": "[0.56 0 1]", "hard_axis": "[1 0 −0.36]", "direction_is_clear_of_the_k_point_error": true, "orbital_moments_μB": {"spins along [0.56 0 1]": {"Fe": 0.084, "Rh1": 0.01, "Rh2": -0.008}, "spins along b": {"Fe": 0.078, "Rh1": 0.002, "Rh2": -0.007}}}, "structure": {"cell": {"a": 8.477, "b": 3.794, "c": 8.031, "beta": 108.55}, "sites": [["Fe", "4i", 0.3346, 0, 0.7785], ["Rh", "4i", 0.0003, 0, 0.6708], ["Rh", "4i", 0.333, 0, 0.1108], ["Ir", "2a", 0, 0, 0], ["Ir", "4i", 0.3345, 0, 0.4481]], "relaxed_in": "r²SCAN", "starting_structure": "a calculated one from the Alexandria database"}, "ground_state": {"method": "r²SCAN", "program": "dft", "energy_above_hull_meV_per_atom": 20, "magnetic_order": "antiferromagnetic"}, "notes_on_the_results": {"notes": ["Spin–orbit coupling is added to the collinear state by second variation. In r²SCAN the spin moments within atomic spheres are Fe ±3.27, Rh1 ±0.21, Rh2 ±0.05 μB.", "The easiest direction is [0.56 0 1]. Spins along b cost 0.70 meV per magnetic atom more, and along [1 0 −0.36], the hardest, 1.60. The barrier between the first two is K = 1.83 MJ/m³, to within about 0.14 from the k-points and how they are summed.", "In meV per magnetic atom, the energy along b less that along [0.56 0 1] is made of +0.77 from spin–orbit coupling in second variation with smearing, −0.01 from removing the smearing and −0.07 from the dipolar fields between the atoms (without a sample's shape). Half the change in each element's spin–orbit energy is Fe −0.06, Rh −0.17, Ir +1.08. That splits what two elements cause together equally between them, and would add up to the first part if second order were exact.", "Orbital moments are means over a site's atoms, projected on orthogonalised (Löwdin) atomic orbitals, in second variation, and positive where parallel to the atom's spin.", "The dipolar part is summed over the spin density of the run without spin–orbit coupling. It leaves out each atom's field on itself, taking an atom to be all the points that lie nearest to it.", "In its projected form, r²SCAN sees the spin density only along the direction that is being tested, so a tilt of the spins away from that direction has no exchange field.", "The finest k-mesh has 10,935 points. The directions' energies are summed on it by tetrahedra, which have no smearing but converge more slowly with the k-mesh. The density, the spin and orbital moments and the elements' shares have a Gaussian smearing of 0.1 eV. The PAW data and the cutoff, of 627 eV, are the defaults of the DFT code."]}, "run_times": {"this_property": ["r²SCAN single point (9 atoms, 405 k-points, spin-polarised): 50 s on 8 vCPUs (Intel Xeon).", "NumPy and SciPy, dipolar sum over the spin density: 5 s on 8 vCPUs (Intel Xeon).", "r²SCAN single point with force-theorem magnetic anisotropy, continued from the converged state, 2 runs (9 atoms, 405 k-points, spin-polarised): 11 min (3,240-point k-mesh for the non-self-consistent bands) and 26 min (10,935-point k-mesh for the non-self-consistent bands) on 8 vCPUs (Intel Xeon).", "Together these used 5.1 vCPU-hours."]}}